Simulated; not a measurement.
{"formula": "Pr2Ni7", "space_group": "R-3m", "property": "orbital make-up of the electronic states", "method": {"name": "r²SCAN, with Löwdin's projections of the states", "program": "our DFT code", "known_error": "In our tests on 61 crystals, our DFT code and VASP agreed within 0.05 eV on a centre and 1 point on a share nine times in ten, but another choice of orbitals often changes a share by 10 to 60% of itself, and typically moves a centre by 0.1 eV, or by 0.3 for an early metal's d and 0.7 for a metal's p."}, "notes": ["Our DFT code projects the states on free atoms' orbitals, made orthogonal by Löwdin's method, and our own script averages over energy, so counts and shares are approximate.", "A shell's centre is the mean energy of the middle 80% of its filled states, over all its element's atoms, and its marks are the means around their 10% and 90% points. Its count includes its share of the bonds, so a formally empty shell has one too.", "Energies are from the Fermi level, and states are counted down to −12 eV, or −17 for Pr 5d. A shell may have gaps between its marks, so its centre is a mean and needn't be a level. Weight in a distant band can pull a mark far out, and the centre too.", "Densities of states are of both spins, and are converged to about 5%, except beside narrow peaks and in dips. Those at the Fermi level are averaged over about 0.1 eV, so beside a steep edge they take in its tail.", "The rest of the states lies in shells that aren't named, such as most elements' outer s, or in no orbital, as between the atoms. Most metals' empty p shells aren't projected on, so their neighbours' counts and shares take in part of that weight.", "The d shell of Pr is wide enough to take in part of the neighbours' states, so its weight in the filled states and at the Fermi level can be too high.", "The remaining notes are on the crystal's structure and ground state.", "Pr is calculated as trivalent, with its 4f electrons held in the core, so their moment and levels are left out. Its PAW file is pslibrary's, regenerated with an added f projector that was set by agreement with VASP.", "r²SCAN can give a metal moments that are too large, or that the real one lacks, and can choose the wrong order."], "caution": "The crystal's structure or ground state is in some doubt; see the notes after the results.", "values": {"filled_shells": {"Pr 5d": {"electrons_per_atom": 2.6, "centre_eV": -2.73, "lower_mark_eV": -4.8, "upper_mark_eV": -0.8}, "Ni 3d": {"electrons_per_atom": 8.8, "centre_eV": -1.87, "lower_mark_eV": -3.3, "upper_mark_eV": -0.6}}, "states_at_the_fermi_level_per_eV_per_atom": 0.75, "mean_states_per_eV_per_atom_in_ranges_from_the_fermi_level": {"−1.5 to 0 eV": 1.98, "−0.3 to 0 eV": 0.77, "0 to 0.3 eV": 0.72, "0 to 1.5 eV": 0.66}, "shares_at_the_fermi_level_percent": {"Ni 3d": 75, "Pr 5d": 11, "the rest": 14}, "states_at_the_fermi_level_per_eV_per_atom_of_its_element": {"Pr 5d": 0.36, "Ni 3d": 0.73}}, "structure": {"cell": {"a": 4.992, "c": 36.507}, "sites": [["Pr", "6c", 0, 0, 0.3533], ["Pr", "6c", 0, 0, 0.4495], ["Ni", "3a", 0, 0, 0], ["Ni", "6c", 0, 0, 0.1128], ["Ni", "6c", 0, 0, 0.2211], ["Ni", "9d", 0.5, 0, 0.5], ["Ni", "18h", 0.1659, 0.8341, 0.9412]], "relaxed_in": "r²SCAN", "starting_structure": "a calculated one from the Materials Project"}, "ground_state": {"method": "r²SCAN", "program": "our DFT code", "energy_above_hull_meV_per_atom": 0, "magnetic_order_without_4f_moments": "ferromagnetic", "kind_of_order_is_decided_in_this_method": false}, "notes_on_the_results": {"notes": ["Within 1.5 eV of the Fermi level the density of states, per eV and atom and averaged over about 0.1 eV, is highest (3.04) at −1.05 eV. Within 1.5 eV of the Fermi level it is lowest (0.49) at +0.55 eV.", "The remaining notes are on the crystal's structure and ground state.", "The magnetic order is undecided, since the lowest states are too close to rank with confidence."]}, "run_times": {"this_property": ["Our DFT code, r²SCAN single point with density of states (18 atoms, 8×8×8 k-mesh, 15×15×15 k-mesh for the density of states, spin-polarised): 6.2 min on 16 vCPUs (AMD EPYC)."]}}